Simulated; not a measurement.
{"formula": "ZnFeO(AsO4)", "space_group": "P2_12_12_1", "property": "band gap and magnetic moments under pressure", "method": {"name": "r²SCAN+U (U = 2.5 eV on Fe), from cells of slightly less and more volume with the shape and atoms relaxed, at 0 K", "program": "dft", "known_error": "In our tests of r²SCAN on nine mostly stiff crystals without moments, the gap's dE/d ln V was on average 1.0 eV from the measured one and its dE/dP 7 meV per GPa, though a soft crystal's error per GPa can be many times that, and those tests say nothing of a magnet's slopes."}, "notes": ["The remaining notes are on the crystal's structure and ground state.", "In our tests on oxides, the gap in r²SCAN with a U missed measured ones by 0.5 eV on average, and was about as often too wide as too narrow.", "r²SCAN+U can choose the wrong magnetic order, or give one to a crystal that really has none."], "caution": "Some of these results are doubtful; see the notes after them.", "values": {"gap_slope_with_pressure_meV_per_GPa": null, "gap_slope_with_log_volume_eV": null, "least_direct_gap_slope_with_log_volume_eV": 0.19, "log_moment_slope_with_log_volume": 0.04, "hydrostatic_bulk_modulus_GPa": 64.4}, "structure": {"cell": {"a": 6.099, "b": 8.106, "c": 8.248}, "sites": [["Zn", "4a", 0.1005, 0.155, 0.182], ["Fe", "4a", 0.2396, 0.7512, 0.0074], ["As", "4a", 0.0116, 0.0845, 0.8176], ["O", "4a", 0.0055, 0.1481, 0.3992], ["O", "4a", 0.0151, 0.3942, 0.597], ["O", "4a", 0.0617, 0.2209, 0.9653], ["O", "4a", 0.222, 0.6367, 0.7793], ["O", "4a", 0.2265, 0.0694, 0.6863]], "relaxed_in": "r²SCAN+U (U = 2.5 eV on Fe)", "starting_structure": "a calculated one from the Materials Project"}, "ground_state": {"method": "r²SCAN+U", "program": "dft", "energy_above_hull_meV_per_atom": 55, "band_gap_eV": 2.52, "magnetic_order": "antiferromagnetic"}, "notes_on_the_results": {"notes": ["With 2% less and more volume (steps of 0.02 in ln V), and the shape and atoms relaxed, in the same magnetic order, the pressure changes by +1.33 and −1.25 GPa, which is a bulk modulus of 64.4 GPa. Each 1% of volume changes a by 0.30%, b by 0.59% and c by 0.11%.", "The r²SCAN+U gap changes by −15 meV when squeezed and by +3 meV when stretched. Those make no single slope, as the bottom of the conduction bands moves to another k-point when squeezed. The squeezed side alone gives a dE/d ln V of 0.75 eV and the stretched side 0.15, and neither counts as a result.", "The least direct gap changes by −6 meV when squeezed and by +2 meV when stretched, so its dE/d ln V is 0.19 eV and its dE/dP is −3.0 meV per GPa. The two sides differ, so that slope is rough.", "The integral of the spin density's size, which is 0.58 μB per atom, changes by −0.08% when squeezed and by +0.07% when stretched, so d ln m/d ln V is 0.04.", "A slope of under 1 eV in the volume is within the method's error, so even its sign is unsure.", "The remaining notes are on the crystal's structure and ground state.", "The crystal's relaxation began in space group P2_1 with 32 atoms in the primitive cell, and ended within 0.03 Å of the higher symmetry of space group P2_12_12_1.", "Started from a learned potential's guess instead, DFT relaxes the crystal into another form, with space group Pmc2_1 and 12.88 Å³ per atom, which is 22 meV per atom lower, and which the energy above the hull doesn't count."]}, "run_times": {"this_property": ["r²SCAN+U relaxation in a fixed cell, 6 runs (32 atoms, 96 k-points, spin-polarised): from 41 s (1 step) to 5.1 min (5 steps) on 16 vCPUs, summing to 17 min.", "r²SCAN+U single point with band energies, 3 runs (32 atoms, 96 k-points, bands at 40 k-points, spin-polarised): 70 s to 1.8 min each on 16 vCPUs (Intel Xeon), summing to 4.5 min.", "Together these used 5.7 vCPU-hours."]}}